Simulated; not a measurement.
{"formula": "AgPd2Rh3Se8", "space_group": "R3m", "property": "orbital make-up of the electronic states", "method": {"name": "r²SCAN, with Löwdin's projections of the states", "program": "our DFT code", "known_error": "In our tests on 61 crystals, our DFT code and VASP agreed within 0.05 eV on a centre and 1 point on a share nine times in ten, but another choice of orbitals often changes a share by 10 to 60% of itself, and typically moves a centre by 0.1 eV, or by 0.3 for an early metal's d and 0.7 for a metal's p."}, "notes": ["Our DFT code projects the states on free atoms' orbitals, made orthogonal by Löwdin's method, and our own script averages over energy, so counts and shares are approximate.", "A shell's centre is the mean energy of the middle 80% of its filled states, over all its element's atoms, and its marks are the means around their 10% and 90% points. Its count includes its share of the bonds, so a formally empty shell has one too.", "Energies are from the Fermi level, and states are counted down to −12 eV, or −17 for Se 4p. A shell may have gaps between its marks, so its centre is a mean and needn't be a level. Weight in a distant band can pull a mark far out, and the centre too.", "Densities of states are of both spins, and are converged to about 5%, except beside narrow peaks and in dips. Those at the Fermi level are averaged over about 0.1 eV, so beside a steep edge they take in its tail.", "The rest of the states lies in shells that aren't named, such as most elements' outer s, or in no orbital, as between the atoms. Most metals' empty p shells aren't projected on, so their neighbours' counts and shares take in part of that weight.", "These states are calculated without spin–orbit coupling, which would split Se 4p."], "values": {"filled_shells": {"Ag 4d": {"electrons_per_atom": 9.7, "centre_eV": -4.41, "lower_mark_eV": -5.6, "upper_mark_eV": -2.7}, "Pd 4d": {"electrons_per_atom": 8.9, "centre_eV": -3.16, "lower_mark_eV": -5.3, "upper_mark_eV": -1.2}, "Rh 4d": {"electrons_per_atom": 8.0, "centre_eV": -2.67, "lower_mark_eV": -5.1, "upper_mark_eV": -0.9}, "Se 4p": {"electrons_per_atom": 4.3, "centre_eV": -3.69, "lower_mark_eV": -5.8, "upper_mark_eV": -0.9}}, "states_at_the_fermi_level_per_eV_per_atom": 0.61, "mean_states_per_eV_per_atom_in_ranges_from_the_fermi_level": {"−1.5 to 0 eV": 0.71, "−0.3 to 0 eV": 0.55, "0 to 0.3 eV": 0.46, "0 to 1.5 eV": 0.37}, "shares_at_the_fermi_level_percent": {"Se 4p": 59, "Rh 4d": 20, "Pd 4d": 15, "Ag 4d": 2, "the rest": 4}, "states_at_the_fermi_level_per_eV_per_atom_of_its_element": {"Ag 4d": 0.2, "Pd 4d": 0.63, "Rh 4d": 0.57, "Se 4p": 0.63}}, "structure": {"cell": {"a": 7.405, "c": 18.416}, "sites": [["Ag", "3a", 0, 0, 0], ["Pd", "3a", 0, 0, 0.2532], ["Pd", "3a", 0, 0, 0.6267], ["Rh", "9b", 0.1668, 0.8332, 0.4605], ["Se", "3a", 0, 0, 0.3894], ["Se", "3a", 0, 0, 0.862], ["Se", "9b", 0.148, 0.852, 0.7172], ["Se", "9b", 0.1809, 0.8191, 0.205]], "relaxed_in": "r²SCAN", "starting_structure": "a calculated one from the Alexandria database"}, "ground_state": {"method": "r²SCAN", "program": "our DFT code", "energy_above_hull_meV_per_atom": 25, "magnetic_order": "none"}, "notes_on_the_results": {"notes": ["Within 1.5 eV of the Fermi level the density of states, per eV and atom and averaged over about 0.1 eV, is highest (1.17) at the lower end of that range. Within 1.5 eV of the Fermi level it is lowest (0.14) at +0.40 eV."]}, "run_times": {"this_property": ["Our DFT code, r²SCAN single point with density of states (14 atoms, 6×6×6 k-mesh, 11×11×11 k-mesh for the density of states): 98 s on 16 vCPUs (Intel Xeon)."]}}